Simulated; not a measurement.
{"formula": "CuIn2AsTe2", "space_group": "I-4m2", "property": "band gap under pressure", "method": {"name": "r²SCAN+rVV10, from cells of slightly less and more volume with the shape and atoms relaxed, at 0 K", "program": "dft", "known_error": "In our tests of r²SCAN on nine mostly stiff crystals without moments, the gap's dE/d ln V was on average 1.0 eV from the measured one and its dE/dP 7 meV per GPa, though a soft crystal's error per GPa can be many times that."}, "notes": ["The remaining notes are on the crystal's structure and ground state.", "r²SCAN+rVV10 puts Cu's and Ag's filled d levels too high, so such a compound's gap is typically 0.6 to 1.1 eV too narrow, and can close.", "With spin–orbit coupling a gap in r²SCAN+rVV10 is usually too narrow, so it needn't be nearer the real one than the gap without."], "caution": "Some of these results are doubtful; see the notes after them.", "structure": {"cell": {"a": 4.356, "c": 18.505}, "sites": [["Cu", "2a", 0, 0, 0], ["In", "4e", 0, 0, 0.3309], ["As", "2c", 0, 0.5, 0.25], ["Te", "4f", 0, 0.5, 0.5735]], "relaxed_in": "r²SCAN+rVV10", "starting_structure": "a calculated one, made by putting other elements into a structure from the Materials Project or the Crystallography Open Database and relaxing it with the learned potential PET-OMat"}, "values": {"gap_slope_with_pressure_meV_per_GPa": 70.5, "gap_slope_with_log_volume_eV": -3.84, "least_direct_gap_slope_with_log_volume_eV": -3.84, "hydrostatic_bulk_modulus_GPa": 54.5}, "ground_state": {"method": "r²SCAN+rVV10", "program": "dft", "energy_above_hull_meV_per_atom": 2, "band_gap_eV": 0.13, "band_gap_with_spin_orbit_eV": 0.0, "magnetic_order": "none"}, "notes_on_the_results": {"notes": ["With 1% less and more volume (steps of 0.01 in ln V), and the shape and atoms relaxed, the pressure changes by +0.56 and −0.53 GPa, which is a bulk modulus of 54.5 GPa. Each 1% of volume changes a by 0.34% and c by 0.32%.", "The r²SCAN+rVV10 gap changes by +39 meV when squeezed and by −38 meV when stretched, so dE/d ln V is −3.84 eV and dE/dP is 70.5 meV per GPa.", "The gap stays direct, so the least direct gap has nearly the same slope.", "Spin–orbit coupling closes the gap in r²SCAN+rVV10, so these values, which leave it out, may be far off."]}, "run_times": {"this_property": ["r²SCAN+rVV10 relaxation in a fixed cell, 5 runs (6 atoms, 243 k-points): from 18 s (1 step) to 43 s (3 steps) on 4 vCPUs (AMD EPYC), summing to 2.6 min.", "r²SCAN+rVV10 single point with band energies, 2 runs (6 atoms, 147 k-points, bands at 65 k-points): 16 to 18 s each on 4 vCPUs (AMD EPYC).", "r²SCAN+rVV10 single point with band energies (6 atoms, 243 k-points, bands at 127 k-points): 14 s on 16 vCPUs (AMD EPYC).", "Together these used 16 vCPU-minutes."]}}